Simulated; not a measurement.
{"subject": "A step of wet etching: the Al–N bond of Al(NH₂)₂(NH₃)–NHAl(NH₂)₂(NH₃), attacked in water by water, with 3 further water molecules", "context": "The cluster is a free molecule that stands for one site of AlN, with no lattice to hold it. A metal starts with at most four neighbours here, fewer than it has in many solids, and so may react far more easily than its film. Its levels include its uptake of water, which is taken to be fast, so they aren't like for like with a nonmetal's. It can take up only the case's own few waters, which it shares with any second metal, so it may still have too few. The etchant is met in rinses and every aqueous bath. Clusters and etchants are crossed systematically, so this needn't be a workable etch, and one step's rate isn't a film's etch rate.", "cluster_smiles": "[NH2][Al]([NH2])(<-[NH3])[NH:2][Al:1]([NH2])([NH2])<-[NH3]", "etchant_smiles": "[OH2:3]", "numbered_atoms": "1 is the centre, 2 leaves it, and 3 or an atom like it attacks. Protons on N, O, S and halogens are free to move, so the names are of the starting forms.", "total_charge": 0, "method": {"search": "A learned potential (OrbMol-v2), with a correction for the solvent that we fitted to DFT, searched at random for the complexes, intermediates and saddles, with protons passing directly or by way of the other molecules. It kept only paths on which the named etchant breaks the named bond, though a water may bind the centre too, and which leave the cluster's other bonds whole. So an attack by another of the molecules, on another bond or on a capping group may be faster. It also left out structures with a further bridge to a metal, which can be much lower. Most of that search ran on a quicker network that we taught to copy the potential, which then refined the lowest. A second search tried more of the waters on each metal, and other ways of sharing them and their protons, at the minima and saddles of the likelier paths, and a third did so again at those that then seemed to decide the barrier. DFT converged those that seemed clearly lower, and ωB97M-V chose among them. B3LYP-D4 binds each of a metal's ligands about 10 kJ/mol more weakly than ωB97M-V. That, and its liking for H₃O⁺, were then allowed for in choosing those forms, the paths and the side wells. All structures are closed shells, so no path by way of radicals, or of the solid's own electrons and holes, was searched.", "structures_and_vibrations": "B3LYP-D4 in PySCF, in a C-PCM continuum of water with SMD's radii (but at least 2 Å for metals), then converged the lowest candidates, followed each saddle downhill to both its ends by relaxations in short steps, and gave the vibrations, by differences of its forces. Its basis is def2-SVP on H to F, and def2-TZVP on heavier atoms without the main groups' f functions, with diffuse functions on N, chalcogens and halogens. Every structure, vibration and energy here is from DFT or beyond. ", "energies": "Final energies are single points by PySCF, in the def2-TZVPD basis with density fitting, in SMD's continuum of water at 25 °C, with SMD18's radii for Br and I and at least 2 Å for each metal. Elements past Kr have def2's scalar-relativistic core potentials, and there is no other relativity, no spin–orbit coupling and no counterpoise correction. The second continuum is C-PCM, with 1.2 times the van der Waals radii (1.32 Å for H, and at least 2.4 Å for metals) and no surface tensions. The values in a vacuum are on the same structures. There most ions with two or more negative charges don't bind their last electrons, which only the basis holds in. CCSD(T) is a composite estimate of its basis limit in a vacuum, with ωB97M-V's solvation energy added: Hartree–Fock in quadruple zeta, MP2's correlation extrapolated from triple and quadruple zeta (both by PySCF), and Psi4's DLPNO-CCSD(T) less its local MP2 in triple zeta, with its normal cut-offs, but for a tight one on pairs and looser ones on triples. The bases are jun-cc-pV(n+d)Z for H, B to F and Al to Cl, cc-pwCVnZ for the d block, and aug-cc-pwCVnZ less its highest diffuse shell for the heavier p block, with core potentials from Cu on. The d block's outer cores and the heavier p block's d shells are correlated, and other cores are frozen. On 14 small reactions of ours, the local approximation was 0.014 eV (0.6% of their mean size) from canonical CCSD(T) on average, and at most 0.04 eV (3%), and bound every complex a little too weakly.", "charges_and_bond_orders": "Charges, Wiberg's bond orders (both in intrinsic atomic orbitals) and frontier levels are ωB97M-V's in SMD. Atoms are numbered by their lines in that point's own structure, and angles are in degrees.", "free_energies": "A free energy adds to each method's energy the zero-point and thermal terms of a rigid rotor and harmonic oscillator, with Grimme's free-rotor entropy for soft modes, at 1 mol/L. Each state is the lowest arrangement that was found for it, with no symmetry number or entropy of conformers, so values are for one bond. Changes of conformer and of hydrogen bonds, the moves of protons away from an intermediate's centre or within the reactants' and products' complexes, and a metal's uptake of water are all taken to be fast.", "barriers_and_rates": "The barrier is the largest rise in free energy along the path, from the separate reactants, their complex, or any intermediate that is reached before that rise's top. B3LYP-D4, with estimated thermal terms, judges which minima off the path are so reached. But where such a minimum seemed deep enough to raise the barrier, and its way in lay within about 30 kJ/mol of that top, ωB97M-V at 25 °C settles it for all methods. Every method's barrier is along the path that is lowest by ωB97M-V, which needn't be its own lowest. Rates are Eyring's, with no tunnelling or recrossing. The continuum is that of pure water at 25 °C at every temperature, which is a rough stand-in for a hot or concentrated bath, and its own entropy is counted in the energy. Bringing molecules together costs a gas's entropy here, so a barrier from the separate reactants probably grows too fast with temperature, by roughly 15 kJ/mol in 100 K, and these rates give no reliable activation energy."}, "known_errors": "These calculations missed their check against measurements, in every method. On 31 measured rates of molecules in water, ωB97M-V's barriers are 13 kJ/mol (17%) off on average, which is over a hundredfold in rate. It orders 49 of 53 clearly different pairs of molecules' rates rightly, but its differences are about as far off as the measured ones are large. Against 19 etch rates of Si, Ge and their compounds, each taken as one site's barrier, it's 27 kJ/mol (30%) off, and orders only 16 of 21 clear pairs rightly, so it doesn't predict selectivities. Its 22 activation energies are 30 kJ/mol (51%) too low on average. No molecule tested an oxidation, fluoride's attack on Si, or any bond of Si or Ge but Si–O, and nothing tested HfO₂, ZrO₂, a low-k film or any III–V compound but AlN. For metals, ωB97M-V's barriers are 15 kJ/mol (29%) too low on average for eight exchanges on dissolved Al and Ga. Against nine etch rates of metals' oxides they are 44 (54%) too low, and order only 8 of 14 clear pairs rightly. In our own tests, three new searches in place of the one, with an earlier and less thorough way of following them up, moved 102 barriers by 4 kJ/mol (6%) on average, 13 of them by over 10, and by at most 26. Converging and vibrating the structures again in a triple-zeta basis on every atom moved 21 smaller cases' barriers by 1.2 kJ/mol (1.4%) on average, and by at most 4. The forces leave out the grid's response. Adding it, on a finer grid, moved 34 structures' free energies by 0.3 kJ/mol on average (0.4% of a typical barrier), and by at most 3.", "separate_reactants": {"about": "The zero of every level is the cluster alone at 1 mol/L, and the etchant together with its waters at 13.8 mol/L, which is pure water's 55.3 shared among such clusters, each in the continuum. The cluster's form has NH₂(Al) and NH₂(Al)(Al) in place of the named form's NH(Al)(Al) and NH₃(Al), since none was found that is clearly lower by ωB97M-V. Its metal has taken up no more water there, so the other levels include any that it then binds.", "cluster": {"centre": "Al6", "centre's_charge": 1.43, "centre's_neighbours": [{"atoms": "Al6–N5", "group": "NH₂(Al), which leaves", "length_ang": 1.919, "bond_order": 0.46, "charge": -1.05, "hydrogen_bonds_accepted": 0}, {"atoms": "Al6–N7", "group": "NH₂", "length_ang": 1.812, "bond_order": 0.75, "charge": -1.11, "hydrogen_bonds_accepted": 0, "angle_from_the_leaving_atom": 119}, {"atoms": "Al6–N8", "group": "NH₂", "length_ang": 1.807, "bond_order": 0.75, "charge": -1.11, "hydrogen_bonds_accepted": 0, "angle_from_the_leaving_atom": 107}, {"atoms": "Al6–N9", "group": "NH₃", "length_ang": 1.961, "bond_order": 0.4, "charge": -0.84, "hydrogen_bonds_accepted": 0, "angle_from_the_leaving_atom": 98}], "highest_filled_eV": -8.547, "lowest_empty_eV": 0.521}, "etchant_with_its_waters": {"molecules": "4 H₂O", "highest_filled_eV": -11.552}}, "mechanism": "hydrolysis, in which the metal's uptake of water isn't counted as a step of its own", "lowest_path_found": [{"point": "the reactants' complex", "molecules": "Al₂H₂₃N₇O₄", "free_energy_at_25_C_kJ_per_mol": {"ωB97M-V": -205.2, "PBE0-D3(BJ)": -186.2, "r²SCAN-D4": -210.1, "LC-ωPBE-D3(BJ)": -206.9, "ωB97M-V in C-PCM": -169.5}, "energy_without_thermal_terms_by_ωB97M-V_kJ_per_mol": -291.5, "centre": "Al6", "centre's_charge": 1.35, "centre's_neighbours": [{"atoms": "Al6–N5", "group": "NH₂(Al), which leaves", "length_ang": 2.029, "bond_order": 0.4, "charge": -1.0, "hydrogen_bonds_accepted": 0}, {"atoms": "Al6–N7", "group": "NH₃", "length_ang": 2.165, "bond_order": 0.3, "charge": -0.78, "hydrogen_bonds_accepted": 0, "angle_from_the_leaving_atom": 87}, {"atoms": "Al6–N8", "group": "NH₂", "length_ang": 1.945, "bond_order": 0.52, "charge": -1.08, "hydrogen_bonds_accepted": 1, "angle_from_the_leaving_atom": 90}, {"atoms": "Al6–N9", "group": "NH₃", "length_ang": 2.191, "bond_order": 0.29, "charge": -0.78, "hydrogen_bonds_accepted": 0, "angle_from_the_leaving_atom": 171}, {"atoms": "Al6–O10", "group": "OH", "length_ang": 1.888, "bond_order": 0.49, "charge": -1.03, "hydrogen_bonds_accepted": 0, "angle_from_the_leaving_atom": 93}, {"atoms": "Al6–O12", "group": "OH", "length_ang": 1.886, "bond_order": 0.47, "charge": -0.98, "hydrogen_bonds_accepted": 1, "angle_from_the_leaving_atom": 101}]}, {"point": "saddle 1", "what": "Between the two ends of its descents, Al6–N5 breaks.", "unstable_mode_per_cm": "171i", "that_mode_mostly_changes": ["N5–Al6"], "free_energy_at_25_C_kJ_per_mol": {"ωB97M-V": -172.1, "PBE0-D3(BJ)": -153.8, "r²SCAN-D4": -176.6, "LC-ωPBE-D3(BJ)": -171.4, "ωB97M-V in C-PCM": -138.0}, "energy_without_thermal_terms_by_ωB97M-V_kJ_per_mol": -252.8, "centre": "Al6", "centre's_charge": 1.38, "centre's_neighbours": [{"atoms": "Al6–N5", "group": "NH₂(Al), which leaves", "length_ang": 2.856, "bond_order": 0.13, "charge": -1.05, "hydrogen_bonds_accepted": 0}, {"atoms": "Al6–N7", "group": "NH₂", "length_ang": 1.904, "bond_order": 0.57, "charge": -1.08, "hydrogen_bonds_accepted": 1, "angle_from_the_leaving_atom": 81}, {"atoms": "Al6–N8", "group": "NH₃", "length_ang": 2.059, "bond_order": 0.35, "charge": -0.81, "hydrogen_bonds_accepted": 0, "angle_from_the_leaving_atom": 84}, {"atoms": "Al6–N9", "group": "NH₃", "length_ang": 2.064, "bond_order": 0.33, "charge": -0.8, "hydrogen_bonds_accepted": 0, "angle_from_the_leaving_atom": 73}, {"atoms": "Al6–O10", "group": "OH", "length_ang": 1.847, "bond_order": 0.54, "charge": -1.02, "hydrogen_bonds_accepted": 0, "angle_from_the_leaving_atom": 83}, {"atoms": "Al6–O12", "group": "OH", "length_ang": 1.835, "bond_order": 0.55, "charge": -1.02, "hydrogen_bonds_accepted": 0, "angle_from_the_leaving_atom": 169}]}, {"point": "the products' complex", "molecules": "AlH₁₂N₃O₃ + AlH₁₁N₄O", "free_energy_at_25_C_kJ_per_mol": {"ωB97M-V": -220.4, "PBE0-D3(BJ)": -201.8, "r²SCAN-D4": -227.3, "LC-ωPBE-D3(BJ)": -218.4, "ωB97M-V in C-PCM": -192.9}, "energy_without_thermal_terms_by_ωB97M-V_kJ_per_mol": -299.6, "centre": "Al6", "centre's_charge": 1.39, "centre's_neighbours": [{"atoms": "Al6–N5", "group": "NH₂(Al), which leaves", "length_ang": 4.311, "bond_order": 0, "charge": -1.09, "hydrogen_bonds_accepted": 1}, {"atoms": "Al6–N7", "group": "NH₃", "length_ang": 2.07, "bond_order": 0.35, "charge": -0.8, "hydrogen_bonds_accepted": 0}, {"atoms": "Al6–N8", "group": "NH₃", "length_ang": 2.118, "bond_order": 0.31, "charge": -0.79, "hydrogen_bonds_accepted": 0}, {"atoms": "Al6–N9", "group": "NH₃", "length_ang": 2.142, "bond_order": 0.3, "charge": -0.79, "hydrogen_bonds_accepted": 0}, {"atoms": "Al6–O10", "group": "OH", "length_ang": 1.863, "bond_order": 0.5, "charge": -0.98, "hydrogen_bonds_accepted": 1}, {"atoms": "Al6–O12", "group": "OH", "length_ang": 1.862, "bond_order": 0.52, "charge": -1.02, "hydrogen_bonds_accepted": 0}, {"atoms": "Al6–O13", "group": "OH", "length_ang": 1.87, "bond_order": 0.49, "charge": -0.97, "hydrogen_bonds_accepted": 1}]}], "barrier": {"at_25_C_kJ_per_mol": {"ωB97M-V": 33.1, "PBE0-D3(BJ)": 32.4, "r²SCAN-D4": 33.5, "LC-ωPBE-D3(BJ)": 35.5, "ωB97M-V in C-PCM": 31.5}, "range_over_the_methods_kJ_per_mol": 4.0, "that_range_as_percent_of_ωB97M-V's_barrier": 12, "by_ωB97M-V_it_runs": "from the reactants' complex to saddle 1", "its_parts_by_ωB97M-V_kJ_per_mol": {"energy_in_a_vacuum": 51.1, "the_continuum": -12.3, "zero_point_energy": -4.9, "thermal_enthalpy": -0.2, "minus_T_times_entropy": -0.6}, "the_same_rise_by_the_structures'_B3LYP-D4_kJ_per_mol": 32.0}, "rates": [{"celsius": 25, "barrier_by_ωB97M-V_kJ_per_mol": 33.1, "log10_of_the_rate_per_second_in_pure_water": {"ωB97M-V": 7.0, "PBE0-D3(BJ)": 7.1, "r²SCAN-D4": 6.9, "LC-ωPBE-D3(BJ)": 6.6, "ωB97M-V in C-PCM": 7.3}}, {"celsius": 80, "barrier_by_ωB97M-V_kJ_per_mol": 33.1, "log10_of_the_rate_per_second_in_pure_water": {"ωB97M-V": 8.0, "PBE0-D3(BJ)": 8.1, "r²SCAN-D4": 7.9, "LC-ωPBE-D3(BJ)": 7.6, "ωB97M-V in C-PCM": 8.2}}, {"celsius": 160, "barrier_by_ωB97M-V_kJ_per_mol": 33.2, "log10_of_the_rate_per_second_in_pure_water": {"ωB97M-V": 8.9, "PBE0-D3(BJ)": 9.0, "r²SCAN-D4": 8.9, "LC-ωPBE-D3(BJ)": 8.7, "ωB97M-V in C-PCM": 9.1}}], "net_reaction": {"about": "That bond's reaction with the neutral reagent, between separate molecules in the continuum with no explicit water, each at 1 mol/L but for water, which is pure. The form of [NH2][Al]([NH2])(<-[NH3])[NH][Al]([NH2])([NH2])<-[NH3] that is used has NH₂(Al) and NH₂(Al)(Al) in place of the named form's NH(Al)(Al) and NH₃(Al), since none was found that is clearly lower by ωB97M-V. Against eight measured equilibria, ωB97M-V's net reactions are 28 kJ/mol (109%) too favourable for the four in which HF replaces a borate's OH, and 6 (47%) off on average for the rest.", "smiles": "O + [NH2][Al]([NH2])(<-[NH3])[NH][Al]([NH2])([NH2])<-[NH3] >> [NH2][Al]([NH2])(<-[NH3])[OH] + [NH2][Al]([NH2])([NH2])<-[NH3]", "free_energy_at_25_C_kJ_per_mol": {"ωB97M-V": -51.1, "PBE0-D3(BJ)": -41.9, "r²SCAN-D4": -48.8, "LC-ωPBE-D3(BJ)": -45.2, "CCSD(T)": -53.3, "ωB97M-V in C-PCM": -51.4}, "energy_without_thermal_terms_by_ωB97M-V_kJ_per_mol": -23.9}, "starts_in_the_search": 11956, "series": ["M(NH₂)₂(NH₃)–NHM(NH₂)₂(NH₃), in which what changes is the element M", "Al(NH₂)₂(NH₃)–NHAl(NH₂)₂(NH₃) with each etchant"], "structures_ang": {"the separate cluster": ["N -0.288 0.144 -3.298", "Al -0.572 0.514 -1.523", "N -0.086 2.144 -0.761", "N -2.333 0.245 -1.113", "N 0.661 -0.712 -0.620", "Al 0.566 -0.879 1.289", "N 1.920 -1.716 2.155", "N -1.065 -1.556 1.669", "N 0.776 1.016 1.747", "H -0.807 0.620 -4.036", "H 0.639 -0.074 -3.661", "H 0.790 2.569 -1.072", "H -0.787 2.887 -0.780", "H -2.863 -0.549 -1.466", "H 1.614 -0.431 -0.881", "H -2.744 0.535 -0.227", "H 0.549 -1.642 -1.037", "H 2.840 -1.302 2.295", "H 2.007 -2.729 2.211", "H -1.889 -1.361 1.104", "H -1.352 -1.898 2.584", "H 0.412 1.588 0.933", "H 0.258 1.290 2.587", "H 1.750 1.297 1.901"], "the reactants' complex": ["N 0.577 0.568 2.258", "Al 1.588 -0.720 0.960", "N -0.103 -1.903 1.024", "N 2.199 -1.734 2.726", "N 0.845 0.378 -0.537", "Al -1.082 0.867 -0.942", "N -0.425 1.282 -2.963", "N -1.471 -0.991 -1.369", "N -3.068 1.379 -1.712", "O -0.760 2.710 -0.692", "O 3.180 0.247 1.153", "O -1.842 0.785 0.782", "O 2.306 -2.074 -0.120", "H 1.050 1.471 2.316", "H 0.437 0.254 3.221", "H -0.686 -1.680 0.173", "H 0.135 -2.895 0.981", "H 2.816 -2.513 2.487", "H 1.444 -2.126 3.294", "H 2.737 -1.119 3.342", "H 1.351 1.267 -0.537", "H -1.112 1.783 -3.531", "H -0.188 0.434 -3.482", "H -0.708 -1.786 1.839", "H -2.437 -1.229 -1.604", "H -3.784 0.865 -1.195", "H -3.282 2.372 -1.590", "H -3.222 1.166 -2.700", "H 1.197 -0.097 -1.372", "H -1.204 3.024 0.106", "H -0.905 -1.412 -2.109", "H 3.406 0.758 0.365", "H -2.250 -0.076 0.939", "H 3.206 -1.856 -0.393", "H 0.415 1.866 -2.958", "H -0.362 0.735 1.840"], "saddle 1": ["N -0.531 1.379 3.360", "Al -0.842 0.650 1.374", "N 0.910 -0.419 1.648", "N -1.782 -0.993 2.456", "N -1.156 -0.270 -0.286", "Al 0.888 -0.706 -2.232", "N 1.515 -1.867 -0.859", "N 1.841 0.848 -1.274", "N -0.327 0.801 -2.948", "O -0.352 -1.863 -2.964", "O -2.434 1.627 1.432", "O 2.153 -0.656 -3.560", "O 0.235 2.063 0.746", "H 1.991 -1.308 -4.254", "H -1.417 1.536 3.847", "H 0.917 -1.065 2.440", "H 1.114 -0.988 0.787", "H -1.482 -1.900 2.091", "H -2.790 -0.942 2.290", "H -1.662 -1.038 3.472", "H -2.983 1.477 0.651", "H 1.712 0.201 1.785", "H 1.206 -2.840 -0.895", "H 1.247 1.312 -0.552", "H 2.150 1.578 -1.920", "H -0.921 0.498 -3.722", "H -0.938 1.001 -2.150", "H 0.129 1.670 -3.235", "H -0.990 -1.276 -0.252", "H -0.181 -2.785 -2.731", "H 2.684 0.524 -0.795", "H -2.104 -0.182 -0.660", "H 0.034 0.785 3.971", "H -0.307 2.769 0.372", "H 2.532 -1.904 -0.751", "H -0.058 2.284 3.320"], "the products' complex": ["N 0.787 -2.362 -3.092", "Al 1.417 -0.638 -2.025", "N 2.735 -0.372 -3.298", "N 2.068 1.035 -0.962", "N 1.581 -1.680 -0.478", "Al -1.118 1.021 1.523", "N -1.068 -0.907 0.771", "N -3.213 0.750 1.681", "N -1.109 0.088 3.451", "O 0.743 1.061 1.599", "O -0.213 0.066 -2.313", "O -1.413 2.678 2.319", "O -1.307 1.575 -0.253", "H 0.009 -2.830 -2.622", "H 0.456 -2.130 -4.032", "H 2.897 -0.946 -4.123", "H 3.409 0.392 -3.296", "H 3.074 1.008 -0.782", "H 1.891 1.905 -1.469", "H 1.599 1.117 -0.037", "H 1.632 -2.697 -0.536", "H -1.732 -1.006 0.000", "H -0.138 -1.173 0.374", "H -3.669 1.108 0.839", "H -3.594 1.286 2.465", "H -0.276 -0.493 3.567", "H -1.057 0.810 4.174", "H -1.909 -0.503 3.695", "H 2.211 -1.393 0.271", "H 1.087 1.690 2.247", "H -3.542 -0.212 1.801", "H -0.565 0.651 -1.603", "H -0.649 3.266 2.250", "H -1.235 2.534 -0.342", "H -1.311 -1.636 1.445", "H 1.523 -3.064 -3.209"]}, "run_times": ["search by a learned potential (OrbMol-v2) plus a model of solvation (36 atoms): 950 s on 32 vCPUs (AMD EPYC).", "convergence of saddles, with the descents to their ends, by B3LYP-D4 in C-PCM water, in PySCF, 2 runs (36 atoms): 947 to 1,069 s each on 16 vCPUs (AMD EPYC, Intel Xeon).", "relaxation of the lowest candidates by B3LYP-D4 in C-PCM water, in PySCF, 5 runs (36 atoms): 127 to 783 s each on 16 vCPUs (AMD EPYC, Intel Xeon).", "search by a learned potential (OrbMol-v2) plus a model of solvation, 9 runs (12 to 36 atoms): 87 to 1,181 s each on 16 vCPUs (AMD EPYC, Intel Xeon).", "vibrations by B3LYP-D4 in C-PCM water, in PySCF, 4 runs (36 atoms): 946 to 1,272 s each on 32 vCPUs (AMD EPYC).", "def2-TZVPD single points in PySCF, in four functionals in SMD water, and in ωB97M-V also in C-PCM and a vacuum, 5 runs (36 atoms): 931 to 1,137 s each on 8 vCPUs (AMD EPYC, Intel Xeon).", "relaxation of the lowest candidates by B3LYP-D4 in C-PCM water, in PySCF, 2 runs (24 atoms): 136 to 383 s each on 8 vCPUs (AMD EPYC, Intel Xeon).", "vibrations by B3LYP-D4 in C-PCM water, in PySCF, 2 runs (24 atoms): 477 to 552 s each on 16 vCPUs (AMD EPYC).", "def2-TZVPD single points in PySCF, in four functionals in SMD water, and in ωB97M-V also in C-PCM and a vacuum, 6 runs (3 to 24 atoms): 18 to 845 s each on 4 vCPUs (AMD EPYC, Intel Xeon).", "relaxation of the lowest candidates by B3LYP-D4 in C-PCM water, in PySCF, 4 runs (3 to 14 atoms): 17 to 194 s each on 4 vCPUs (AMD EPYC, Intel Xeon).", "vibrations by B3LYP-D4 in C-PCM water, in PySCF, 4 runs (3 to 14 atoms): 7 to 812 s each on 4 vCPUs (AMD EPYC, Intel Xeon).", "search by a learned potential (OrbMol-v2) plus a model of solvation (3 atoms): 10 s on 4 vCPUs (AMD EPYC)."]}